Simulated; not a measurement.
{"formula": "CuNiPtS4", "space_group": "Imma", "property": "band gap", "method": {"name": "HSE06, without phonons or spin–orbit coupling", "program": "dft", "known_error": "In our tests HSE06 and r²SCAN disagreed on which magnets are half-metals, as on Co₂MnSi and Co₂FeSi, and we have no test of one spin's gap against measurement."}, "notes": ["HSE06 exaggerates a metal's splitting of the spins, and can make a half-metal of one that really has no such gap, or no moments.", "The calculation keeps the crystal's symmetry, so it could miss a gap that needs orbitals or charges to order, or atoms to pair.", "The remaining notes are on the crystal's structure and ground state.", "Without a U, r²SCAN can turn an insulating sulfide or selenide with moments into a metal, as r²SCAN did GaV₄S₈ in our tests, though most such metals had no gap in HSE06 either.", "r²SCAN can give a metal moments that are too large, or that the real one lacks, and can choose the wrong order."], "values": {"band_gap_eV": 0.0, "gap_of_one_spin_eV": 1.23}, "structure": {"cell": {"a": 6.77, "b": 6.975, "c": 9.921}, "sites": [["Cu", "4e", 0, 0.25, 0.6383], ["Ni", "4c", 0.25, 0.25, 0.25], ["Pt", "4a", 0, 0, 0], ["S", "8h", 0, 0.0246, 0.2395], ["S", "8i", 0.2384, 0.25, 0.0098]], "relaxed_in": "r²SCAN", "starting_structure": "a calculated one from the Alexandria database"}, "ground_state": {"method": "r²SCAN", "program": "dft", "energy_above_hull_meV_per_atom": 0, "band_gap_eV": 0.0, "band_gap_with_spin_orbit_eV": 0.0, "magnetic_order": "ferromagnetic"}, "notes_on_the_results": {"notes": ["The valence and conduction bands overlap, by at least 0.52 eV.", "It is a half-metal in HSE06: the minority spin has a gap of 1.23 eV, with the Fermi level about 0.1 eV above the gap's lower edge.", "In r²SCAN it is a half-metal too."]}, "run_times": {"this_property": ["HSE06 single point with band energies, 2 runs (14 atoms, 4×4×4 k-mesh, bands at 7 k-points, spin-polarised): 59 to 81 s each on 16 vCPUs (AMD EPYC).", "PBEsol+U single point, 2 runs (14 atoms, 16 k-points, spin-polarised): 9 s each on 4 vCPUs (AMD EPYC).", "PBEsol+U search for the lowest filling of the orbitals (14 atoms, 16 k-points, spin-polarised, light settings): 80 s on 4 vCPUs (AMD EPYC).", "Together these used 44 vCPU-minutes."]}}